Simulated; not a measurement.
{"fragment": "(CH3)3CNH2", "formula": "C4H11N", "face": "tetragonal MoSi₂(110)", "about": "Part of a network of reactions for the thermal atomic layer deposition of MoSi2 on itself. The slab was cut from the crystal at rev-vdW-DF2's lattice (a = 3.215, c = 7.867 Å), and is 6.8 Å thick, with its lowest 50% of atoms held and Mo and Si outermost. In rev-vdW-DF2 its surface energy is 8% above that of the lowest face that was tried, (112), at chemical potentials midway between those of the film's equilibria with its two neighbouring solids. In rev-vdW-DF2's tests of this slab with Cl, CO and an adatom, a finer k-mesh than the energies' moved an energy of adsorption by up to 0.005 eV (0.2%), a wider cell (where the site was the same) by 0.007 eV (0.3%), and more held layers by 0.04 eV (2.1%), where the percentages are of those energies' mean size. The film is taken to be this form of the crystal, though it may grow in another, or be amorphous.", "method": "Plane-wave PAW DFT. rev-vdW-DF2 made the structures and vibrations, from starts that learned potentials proposed, and r²SCAN+rVV10, optB88-vdW and RPBE are single points on those structures. optB88-vdW is close kin to rev-vdW-DF2, so their agreement shows little, and RPBE has no dispersion, so it binds large fragments too weakly. A star marks what is adsorbed. Each fragment is alone in its cell on a clean face, where a film that grows is crowded and rough. Energies are electronic, with no zero-point energy unless they say so. The slab is Mo28Si56, with its lowest 42 atoms held, in a cell of 1.25 nm² by 25 Å, with a dipole correction. Its k-mesh is 2×2 shifted for structures and 3×3 for energies, which are extrapolated from a Gaussian smearing of 0.2 eV. Each energy had a search for lower electronic states. rev-vdW-DF2's also tested for a magnet, and the other methods have spin only where it found one. Free molecules and solids were relaxed in rev-vdW-DF2 too, in cells and meshes of their own, and each method has one cutoff for them and the slab. Atoms count as bonded within 1.22 times the sum of their covalent radii plus 0.1 Å, and hollows of different stacking aren't told apart. Wavenumbers are with the slab held still, so by the reduced mass the stretch of a bond to one of its atoms is too low, by up to about half where that atom is much the lighter.", "search": "The learned potential PET-MAD relaxed 112 starts, which were made by docking it at random sites. It then tried 96 changes to the lowest. Another learned potential relaxed 144 more starts. DFT relaxed 4 of the proposed structures.", "known_errors": ["Against 9 binding energies of H, O and small molecules on Ru, Rh and Ir, derived from measurements, the mean absolute error was 0.33 eV (29% of the mean size) in rev-vdW-DF2, 0.49 (43%) in r²SCAN+rVV10, 0.33 (29%) in optB88-vdW and 0.29 (25%) in RPBE. In rev-vdW-DF2, all of them were too strong. RPBE's error is mostly that of NH₃ and two alkanes, which it binds too weakly or not at all. In rev-vdW-DF2, 7 differences between them of over 0.2 eV (0.61 on average) were 25% off, and 100% had the right sign. So rev-vdW-DF2 missed our pass mark (0.2 eV and 25%, with differences under 50% off and 85% right in sign). Trends between faces are barely tested. No measured case had a halogen, a precursor or a large ligand, or was on Mo or a compound.", "A random 75 early fragments were searched again, about three times as hard and from another seed. In rev-vdW-DF2 that found a state over 0.1 eV lower (3% of a mean formation energy) in 6 of them, by at most 0.8 eV. The larger ones among them had had about 50 to 65 starts on PET-MAD, where later ones have 112."], "adsorption_energy_eV": {"reaction": "(CH3)3CNH2(g) → (CH3)3CNH2*", "rev-vdW-DF2": -1.37, "r²SCAN+rVV10": -1.43, "optB88-vdW": -1.42, "RPBE": -0.41, "range": "1.02 eV, 88% of their mean size (0.06 eV without RPBE)", "signs": "agree"}, "formation_energy_eV": {"reaction": "4 CH4(g) + NH3(g) → (CH3)3CNH2* + 4 H2(g)", "rev-vdW-DF2": 1.23, "r²SCAN+rVV10": 1.5, "optB88-vdW": 1.18, "RPBE": 2.92, "range": "1.74 eV, 102% of their mean size (0.32 eV without RPBE)", "signs": "agree"}, "desorption": {"about": "Whole, by detailed balance with an ideal gas, assuming that every collision sticks with no barrier, on 15 sites a nm². It may react sooner. The adsorbate's atoms vibrate harmonically on a rigid slab, with imaginary modes and those under 50 cm⁻¹ raised to that, which understates the entropy of what is loosely bound.", "°C": [200, 300, 400], "rev-vdW-DF2_zero_point_change_on_adsorbing_eV": 0.06, "free_energy_of_adsorption_at_10_Pa_eV": {"rev-vdW-DF2": [-0.04, 0.22, 0.47], "r²SCAN+rVV10": [-0.1, 0.16, 0.42], "optB88-vdW": [-0.1, 0.16, 0.42]}, "log10_rate_constant_per_s": {"rev-vdW-DF2": [3.5, 5.8, 7.5], "r²SCAN+rVV10": [2.9, 5.3, 7.0], "optB88-vdW": [3.0, 5.4, 7.1], "range": [0.6, 0.5, 0.5]}, "unbound_at_this_structure_or_too_weakly_bound_for_a_rate_in": ["RPBE"]}, "in_rev-vdW-DF2": {"bonded": "N to 1 Mo", "bonds_to_the_slab_Å": {"N14–Mo(s)": [2.38]}, "own_bonds_Å": {"C1–C5": 1.53, "C5–C6": 1.53, "C5–C10": 1.54, "C5–N14": 1.51}, "bader_charge_e": 0.04, "bader_charges_e": {"C1": 0.01, "C5": 0.32, "C6": 0.01, "C10": 0.02, "N14": -1.0}, "work_function_eV": {"clean": 4.45, "with_it": 3.66}, "d_band_centre_of_the_bonded_atoms_when_clean_eV": -0.11, "largest_move_of_a_slab_atom_Å": 0.09, "wavenumbers_cm-1": "26 52 60 108 126 178 224 269 284 321 353 390 432 504 554 729 862 907 917 934 990 1001 1087 1116 1179 1244 1312 1351 1356 1380 1419 1425 1426 1440 1457 1457 1561 2928 2930 2936 2995 2996 2998 3009 3010 3017 3308 3370", "poses_and_their_eV_above_it_on_the_structures_mesh": [["N to 1 Mo", 0.0], ["N to 1 Mo", 0.02]], "structure_Å": "C1 0.00 0.00 3.49; H2 0.65 -0.11 2.61; H3 0.62 -0.15 4.39; H4 -0.75 -0.80 3.45; C5 -0.66 1.38 3.53; C6 0.39 2.49 3.48; H7 -0.08 3.48 3.44; H8 1.02 2.44 4.38; H9 1.05 2.38 2.61; C10 -1.51 1.52 4.80; H11 -0.88 1.42 5.69; H12 -2.29 0.73 4.83; H13 -2.01 2.50 4.83; N14 -1.58 1.52 2.34; H15 -2.31 0.81 2.45; H16 -2.07 2.42 2.45; Mo(s) -1.27 1.47 -0.01"}, "run_times": ["a search for a fragment's poses with the learned potential PET-MAD (100 atoms): 469 s on 16 vCPUs (AMD EPYC).", "relaxations with a learned potential, and not DFT (100 atoms): 18 s on one shared H100.", "rev-vdW-DF2 relaxation of a slab, 5 runs (84 to 100 atoms): 23 to 429 s each on 16 vCPUs (AMD EPYC, Intel Xeon).", "rev-vdW-DF2 single point on a slab, with a search for lower electronic states, 3 runs (84 to 100 atoms): 23 to 876 s each on 16 vCPUs (AMD EPYC, Intel Xeon).", "r²SCAN+rVV10 single point on a slab, with a search for lower electronic states, 2 runs (84 to 100 atoms): 89 to 154 s each on 16 vCPUs (AMD EPYC, Intel Xeon).", "optB88-vdW single point on a slab, with a search for lower electronic states, 2 runs (84 to 100 atoms): 34 to 70 s each on 16 vCPUs (AMD EPYC, Intel Xeon).", "RPBE single point on a slab, with a search for lower electronic states, 2 runs (84 to 100 atoms): 37 to 62 s each on 16 vCPUs (AMD EPYC, Intel Xeon).", "rev-vdW-DF2 force constants of an adsorbate by finite differences in the DFT code, 3 runs (100 atoms): 357 to 712 s each on 16 vCPUs (AMD EPYC)."]}